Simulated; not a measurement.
{"formula": "LaRu2GeC", "space_group": "Cmcm", "property": "electric field gradients and quadrupole couplings", "method": {"name": "r²SCAN", "program": "dft", "known_error": "In our tests on 74 crystals, 83 quadrupole couplings of various elements lay typically 10% from the measured ones, and within 25% four times in five, though small ones can be far off."}, "notes": ["The gradients are for atoms at rest. Vzz is the tensor's principal value of largest size. A coupling is the size of eQVzz/h, for the isotope's tabulated quadrupole moment Q (Stone, IAEA, INDC(NDS)-0833, 2021)."], "caution": "Some of these results are doubtful; see the notes after them.", "values": {"sites": {"La": {"Vzz_1e21_V_per_m2": -4.45, "asymmetry": 0.61, "Vzz_axis": "along a", "isotope": "139La", "quadrupole_coupling_size_MHz": 22.2, "highest_NQR_line_MHz": 4.57}, "Ru": {"Vzz_1e21_V_per_m2": -6.05, "asymmetry": 0.64, "isotope": "101Ru", "quadrupole_coupling_size_MHz": 67.3, "highest_NQR_line_MHz": 18.9}, "Ge": {"Vzz_1e21_V_per_m2": 2.49, "asymmetry": 0.47, "isotope": "73Ge", "quadrupole_coupling_size_MHz": 11.8, "highest_NQR_line_MHz": 1.93}, "C": {"Vzz_1e21_V_per_m2": -2.98, "asymmetry": 0.19}}}, "structure": {"cell": {"a": 4.073, "b": 11.162, "c": 7.315}, "sites": [["La", "4c", 0, 0.4482, 0.25], ["Ru", "8f", 0, 0.1623, 0.0589], ["Ge", "4c", 0, 0.7287, 0.25], ["C", "4a", 0, 0, 0]], "relaxed_in": "r²SCAN", "starting_structure": "a calculated one from the Alexandria database"}, "ground_state": {"method": "r²SCAN", "program": "dft", "energy_above_hull_meV_per_atom": 0, "magnetic_order": "none"}, "notes_on_the_results": {"notes": ["At Ru, Ge and C, a coarser mesh of k-points may change the gradient by up to a quarter, or by 0.04 × 10²¹ V/m² where it is small."]}, "run_times": {"this_property": ["r²SCAN single point with electric field gradients, 2 runs (10 atoms): 15 s (1,152 k-points) and 27 s (2,400 k-points) on 16 vCPUs (AMD EPYC)."]}}